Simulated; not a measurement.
{"formula": "NaBH4", "space_group": "P4_2/nmc", "property": "relaxed structure and ground state", "method": {"name": "HSEsol", "program": "dft", "in_general": "The crystal is relaxed with density functional theory in a plane-wave PAW code, using HSEsol, a hybrid of PBEsol with a quarter of exact exchange at short range, with spin. DFT starts from a learned potential's guess (PET-MAD or PET-OMat) where that lies near the starting structure, and from the starting structure too where the guess goes far. A few collinear magnetic orders are tried wherever a moment survives, and the relaxation keeps the starting symmetry unless such an order lowers it. All this is at 0 K, for perfectly ordered crystals, without zero-point energy, spin–orbit coupling, a Hubbard U or long-range dispersion forces. Here r²SCAN relaxes each crystal first and searches its magnetic orders. HSEsol then relaxes it again on a coarser k-mesh, and its energy is corrected to the usual mesh by the change that r²SCAN shows between the two. In HSE06, where we tested it, that leaves an error of about 2 meV per atom in an insulator, and up to 20 in a metal. Where both functionals give a crystal no moments and a gap of over 0.15 eV, and r²SCAN shows that the coarser mesh displaces its structure, that is corrected in the same way.", "caveats": ["HSEsol keeps HSE06's screening length, which HSE06's authors chose partly by its agreement with 13 solids' measured band gaps, and this crystal may have been among them.", "At room temperature it is cubic, with its BH₄ ions oriented at random. This is the ordered tetragonal form that it takes when cold."]}, "structure": {"origin_choice": 2, "cell": {"a": 4.267, "c": 5.781}, "sites": [["Na", "2a", 0.75, 0.25, 0.75], ["B", "2b", 0.75, 0.25, 0.25], ["H", "8g", 0.25, 0.5153, 0.6288]], "relaxed_in": "HSEsol", "starting_structure": "a calculated one from the Materials Project", "before_relaxation": {"space_group": "P4_2/nmc", "origin_choice": 2, "cell": {"a": 4.276, "c": 5.799}, "sites": [["Na", "2a", 0.75, 0.25, 0.75], ["B", "2b", 0.75, 0.25, 0.25], ["H", "8g", 0.25, 0.5168, 0.6293]]}}, "values": {"volume_Å3_per_atom": 8.77, "density_g_per_cm3": 1.19, "formation_energy_eV_per_atom": -0.362, "band_gap_eV": 7.37, "least_direct_gap_eV": 7.42, "magnetic_order": "none"}, "notes_on_the_results": {"notes": ["Relaxed NaBH₄: space group P4_2/nmc, 12 atoms in the primitive cell, 8.77 Å³ per atom, 1.19 g/cm³", "Neighbours: Na has 12 H (4 at 2.41 and 8 at 2.51 Å). B has 4 H at 1.22 Å. H has 1 B at 1.22 Å and 3 Na (1 at 2.41 and 2 at 2.51 Å).", "Formation energy: −0.362 eV per atom, from bcc Na (space group Im-3m), α-rhombohedral B (space group R-3m) and H₂ molecules.", "Magnetism: no moments.", "r²SCAN had relaxed the crystal to 8.92 Å³ per atom.", "Band gap (HSEsol): 7.37 eV, indirect, from Γ to a point near k = (0, 0, 0.2). At their nearest, the two edges' k-points lie 0.22 Å⁻¹ apart. The least direct gap is 7.42 eV, at a point near k = (0, 0, 0.16). On this structure r²SCAN's gap is 6.79 eV, and its least direct gap is 6.84 eV. Here k is in the reciprocal axes of the conventional cell."]}, "run_times": {"this_calculation": ["r²SCAN single point, 3 runs (12 atoms): from 3 s (32 k-points) to 4 s (360 k-points) on 4 vCPUs, summing to 11 s.", "r²SCAN relaxation (12 atoms, 96 k-points, 8 steps): 6 s on 4 vCPUs (Intel Xeon).", "r²SCAN relaxation (12 atoms, 360 k-points, 2 steps): 3 s on 16 vCPUs (AMD EPYC).", "HSEsol relaxation (12 atoms, 32 k-points, 5 steps): 12 s on 16 vCPUs (AMD EPYC).", "r²SCAN single point with band energies, 2 runs (12 atoms, 96 k-points): 4 s (bands at 17 k-points) and 5 s (bands at 78 k-points) on 4 vCPUs (AMD EPYC).", "HSEsol single point with band energies (12 atoms, 54 k-points, bands at 4 k-points): 15 s on 16 vCPUs (AMD EPYC).", "Together these used 9.7 vCPU-minutes."]}}